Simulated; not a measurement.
{"formula": "Cu2ZnSnSeS3", "space_group": "P1", "property": "Pockels effect", "method": {"name": "r²SCAN perturbation theory for χ⁽²⁾, the Raman tensors, the Born charges and the vibrations at Γ, in a clamped cell at 0 K and at low optical frequency", "program": "The DFT code, with our own scripts for combining those by Veithen, Gonze and Ghosez's formula", "known_error": "The error of these figures isn't known, since our tests against measurement counted no such run."}, "notes": ["Copper's filled 3d levels lie too high in r²SCAN, which often makes the gap far too narrow, so the electrons' response may be several times too large.", "Where a cation has a lone pair, as Pb, Bi and Sn can, r²SCAN can greatly overstate the polar distortion, as it did in PbTiO₃ and Sn₂P₂S₆.", "The values leave out spin–orbit coupling.", "The remaining notes are on the crystal's structure and ground state.", "r²SCAN puts Cu's and Ag's filled d levels too high, so such a compound's gap is typically 0.6 to 1.1 eV too narrow, and can close."], "caution": "Some of these results are doubtful; see the notes after them.", "values": {"largest_r_pm_per_V": null, "largest_n3r_pm_per_V": null, "largest_n3r_over_the_permittivity_along_the_field_pm_per_V": null}, "structure": {"cell": {"a": 5.484, "b": 5.479, "c": 6.722, "alpha": 114.16, "beta": 114.22, "gamma": 89.84}, "sites": [["Cu", "1a", 0, 0, 0], ["Cu", "1a", 0.2061, 0.736, 0.4715], ["Zn", "1a", 0.4732, 0.5179, 0.9916], ["Sn", "1a", 0.7311, 0.2601, 0.4845], ["Se", "1a", 0.5979, 0.1151, 0.7468], ["S", "1a", 0.1143, 0.6496, 0.7428], ["S", "1a", 0.3364, 0.3847, 0.2277], ["S", "1a", 0.8604, 0.8702, 0.2272]], "relaxed_in": "r²SCAN", "starting_structure": "a calculated one from the Materials Project"}, "ground_state": {"method": "r²SCAN", "program": "dft", "energy_above_hull_meV_per_atom": 13, "magnetic_order": "none"}, "notes_on_the_results": {"notes": ["This run failed a check, so its figures are only in these notes, as calculated, and aren't given as values. In r²SCAN the least direct gap is only 0.37 eV, under our limit of 0.7 eV, below which a response of third order depends strongly on the gap, and may not be converged.", "The electrons' response keeps r²SCAN's own gap, which is about 0.4 eV on its k-mesh, though a mesh can miss the band edges. The cell is clamped, as above its acoustic resonances, so the part that a piezoelectric strain adds is left out.", "r in pm/V, with its electrons' and its ions' parts in brackets, and x along a, y along b and z normal to both: r₆₃ = −4.39 (−3.09, −1.30), r₅₂ = −4.14 (−3.08, −1.06), r₄₁ = −4.08 (−3.07, −1.01), r₄₃ = +1.38 (+1.46, −0.08), r₅₁ = +1.36 (+0.91, +0.46), r₁₂ = +1.18 (+1.38, −0.20), and the other independent entries are smaller.", "The largest coefficient for any polarisation of the light and direction of the field is 7.27 pm/V, for light polarised at θ = 58° from z and φ = 138° from x, and a field at θ = 52° from z and φ = 141° from x. The clamped permittivity along that field is 12.9.", "Of that coefficient, taken as positive, the electrons give +6.36 pm/V and the ions +0.91. The ions' largest parts come from the vibrations at 317 cm⁻¹ (−1.43 pm/V, with its kinetic energy 94% on S), 223 cm⁻¹ (+1.31 pm/V, with 57% on Se and 32% on Sn) and 256 cm⁻¹ (+1.23 pm/V, with 78% on S and 15% on Cu).", "The electrons' refractive index n at low frequency is 3.145 for light polarised at θ = 43° from z and φ = −38° from x; 3.167 at θ = 82° from z and φ = −137° from x; 3.216 at θ = 48° from z and φ = 125° from x (x lies along a, and z is normal to a and b). A field E changes the refractive index n by −n³rE/2.", "The product n³r reaches 241 pm/V, for about the same light and field as r.", "The ratio of n³r to the clamped permittivity along the field reaches 18.8 pm/V, for about the same light and field as r."]}, "run_times": {"this_property": ["r²SCAN DFPT Raman tensors and χ⁽²⁾ with their ground state (8 atoms, 100 k-points, 792-point k-mesh for the density and further k-points of its own for the field's response): 26 min on 16 vCPUs (AMD EPYC).", "r²SCAN DFPT Γ-point phonons, permittivity and Born charges with their ground state (8 atoms, 294 k-points, further k-points of its own for the field's response): 4.9 min on 16 vCPUs (AMD EPYC).", "Together these used 8.2 vCPU-hours."]}}